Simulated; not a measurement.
{"formula": "NaEuIrH6", "space_group": "F-43m", "property": "band gap", "method": {"name": "HSE06, without phonons or spin–orbit coupling", "program": "our DFT code", "known_error": "In our tests on three rock-salt chalcogenides of divalent europium, HSE06's gap was 1 to 1.5 eV narrower than the measured one, and we have no test on its other compounds."}, "notes": ["With divalent europium this gap depends on the code: VASP's is usually about 0.3 eV narrower than our DFT code's.", "HSE06 with spin–orbit coupling isn't set up here for magnets.", "Spin–orbit coupling, which is left out, may change this gap.", "The remaining notes are on the crystal's structure and ground state.", "r²SCAN can make the volume of a compound of divalent Eu 5% too small.", "r²SCAN puts europium's filled 4f states too high, so the real gap may be much wider than r²SCAN's.", "r²SCAN can choose the wrong magnetic order, or give one to a crystal that really has none."], "structure": {"cell": {"a": 7.366}, "sites": [["Na", "4a", 0, 0, 0], ["Eu", "4b", 0.5, 0.5, 0.5], ["Ir", "4c", 0.25, 0.25, 0.25], ["H", "24g", 0.0227, 0.25, 0.25]], "relaxed_in": "r²SCAN", "starting_structure": "a calculated one, made by putting other elements into a structure from the Materials Project or the Crystallography Open Database and relaxing it with the learned potential PET-OMat"}, "values": {"band_gap_eV": 1.89, "gap_type": "direct", "valence_top_at": "X", "conduction_bottom_at": "X", "least_direct_gap_eV": 1.89, "band_gap_with_spin_orbit_eV": null}, "ground_state": {"method": "r²SCAN", "program": "our DFT code", "energy_above_hull_meV_per_atom": 0, "band_gap_eV": 0.16, "band_gap_with_spin_orbit_eV": 0.0, "magnetic_order": "ferromagnetic"}, "notes_on_the_results": {"notes": ["Both edges belong to the majority spin.", "The valence bands are as high at W, to within 0.01 eV."]}, "run_times": {"this_property": ["Our DFT code, HSE06 single point with band energies (9 atoms, 4×4×4 k-mesh, bands at 1 k-point, spin-polarised): 7 s on 16 vCPUs (AMD EPYC)."]}}